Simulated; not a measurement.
{"material": "GaN with Y on 33.3% of the cation sites, as a (0001) film at +1% biaxial strain", "series": ["GaN with 16 X on cation sites, in a cell of 48 formula units, as a film at +1% strain: the element X changes", "GaN with n Y on cation sites, in a cell of 48 formula units, as a film at +1% strain: the number n changes", "GaN with 16 Y on cation sites, in a cell of 48 formula units, as a film: the strain changes"], "method": "Plane-wave PAW DFT in our DFT code, with static nuclei, in a neutral periodic cell of 48 formula units, Ga32Y16N48. Structures were searched with the learned potential PET-MAD, which also proposed the steps, and relaxed on r²SCAN+rVV10's forces at the k-point (¼, ¼, ¼). Values in r²SCAN, PBEsol and LDA are each relaxed again in that functional, on its own lattice, and HSE06's are single points on the r²SCAN+rVV10 structures. Energies, gaps and charges are taken on four k-points that include Γ, after a search for lower electronic states, which also tries spin in the main method, and in the others if the gap is narrow. A gap is between the last filled and the first empty level there, a defect's included. The smooth cutoff is centred at 570 eV, or 510 eV in HSE06. The film is a bulk cell with no surfaces, whose plane is held at this strain from the same composition's stress-free wurtzite phase (positive is tensile). Its height is free. The cations are in one fixed quasi-random arrangement. Coordinations are Hoppe's effective ones, with their weighted bond lengths. The dopants' and vacancies' sites aren't searched again in the reversed state, so it can differ in energy. Uniform reversal is a climbing elastic band on which the columns of atoms along c are held in step. The atoms are otherwise free. A barrier is its top over the starting state. That top wasn't tested for a second unstable direction, so a lower way may lie beside it. The polarisation is half the charge that a reversal moves along c, by Berry phases. Those phases, and the images' and the reversed state's energies, are at (¼, ¼, ¼). The steepest slope is the field along c at which the band's own path would run downhill throughout. Nothing is relaxed in a field, so it only estimates the intrinsic coercive field. Real films switch by nuclei and moving walls, at lower fields. The free path holds no atoms, and its barrier depends on the cell's size. It was searched with PET-MAD, on which its way between the saddles rests. The other methods have only the saddle that is highest in the main one.", "known_errors": ["The checks against measurements give mean differences, for r²SCAN+rVV10 unless another method is named. Our marks were set beforehand. A value's is in brackets, and changes between compositions or stresses have to be within 50% of their size, with 80% going the right way.", "The polarisation, against the remanent one of AlScN, AlBN, AlYN, AlGdN, GaScN and ZnMgO films: 7% off on 15 values (mark 10%); the changes are 37% off; 6 of 6 go the right way. This met our marks.", "The steepest slope of a uniform reversal's energy against its polarisation, in stress-free cells, against alloy films' coercive fields: 4.0 times as large on 9 values (mark 50%). This missed our marks. In clamped AlScN it's 6 times. Films switch by nuclei and moving walls.", "That slope's relative changes, against those of coercive fields: the changes are 39% off; 12 of 14 go the right way. This met our marks.", "Barriers have no measured values. Other dopants weren't checked, nor the effects of vacancies.", "VASP's r²SCAN+rVV10 differs by 1% on 6 barriers (of 228 meV per formula unit on average).", "In undoped crystals, on 24 barriers (of 409 meV per formula unit on average), the differences from the RPA are 3% for r²SCAN+rVV10, 4% for r²SCAN, 8% for PBEsol, 4% for LDA and 2% for HSE06.", "The free path is searched twice, the second time harder, and the lower sound one is kept. ", "Our DFT code warns that the Berry phases' mesh is coarse, but 2×2×4 k-points changed 7 polarisations by 0.2% at most.", "Another quasi-random arrangement of the dopants changed 12 uniform barriers by 4% on average, and 19 meV per formula unit at most."], "starting_state": {"r²SCAN+rVV10": {"a_A": 3.432, "c_A": 5.24, "c_over_a": 1.527, "mean_u": 0.3951, "least_and_most_buckling_of_a_column_A": [0.27, 0.7], "volume_per_cation_site_A3": 26.72, "by_element": {"Ga": {"coordination": 3.9, "bond_A": 1.98, "bader_charge_e": 1.61}, "Y": {"coordination": 4.1, "bond_A": 2.242, "bader_charge_e": 1.98}, "N": {"coordination": 3.6, "bond_A": 2.029, "bader_charge_e": -1.73}}, "mean_stress_in_the_plane_GPa": 2.3}, "gap_eV": {"r²SCAN+rVV10": 2.17, "HSE06": 2.94}}, "uniform_reversal": {"by the layered hexagonal structure": {"motion": "Each buckled layer flattens, and buckles the other way.", "barrier_meV_per_formula_unit": {"r²SCAN+rVV10": 288.8, "r²SCAN": 288.0, "PBEsol": 267.3, "LDA": 280.0, "HSE06": 290.1}, "polarisation_uC_per_cm2": {"r²SCAN+rVV10": 100.7, "r²SCAN": 100.8, "PBEsol": 100.6, "LDA": 102.1}, "steepest_slope_as_a_field_there_and_back_MV_per_cm": {"r²SCAN+rVV10": [26.0, 26.2], "r²SCAN": [26.0, 26.3], "PBEsol": [23.9, 24.2], "LDA": [25.3, 25.5]}, "reversed_state's_energy_meV_per_formula_unit": {"r²SCAN+rVV10": -0.2, "r²SCAN": 0.1, "PBEsol": 0.0, "LDA": -0.2}, "r²SCAN+rVV10": {"anions'_mean_travel_against_the_cations_A": 1.099, "effective_charge_of_an_anion_over_that_travel_e": -3.06, "images": {"charge_switched_uC_per_cm2": [0.0, 3.7, 13.0, 30.0, 51.3, 75.4, 101.2, 127.3, 152.1, 173.7, 190.0, 198.1, 201.3], "energy_meV_per_formula_unit": [0.0, 6.0, 33.1, 99.5, 187.9, 261.1, 288.8, 260.1, 183.1, 91.7, 28.8, 5.0, -0.2], "largest_force_left_eV_per_A": 0.07}}, "top": {"r²SCAN+rVV10": {"a_A": 3.432, "c_A": 5.062, "c_over_a": 1.475, "mean_u": 0.5007, "least_and_most_buckling_of_a_column_A": [-0.03, 0.04], "volume_per_cation_site_A3": 25.81, "by_element": {"Ga": {"coordination": 3.3, "bond_A": 1.914, "bader_charge_e": 1.62}, "Y": {"coordination": 4.3, "bond_A": 2.222, "bader_charge_e": 1.98}, "N": {"coordination": 3.0, "bond_A": 1.963, "bader_charge_e": -1.74}}, "mean_stress_in_the_plane_GPa": -9.2}, "gap_eV": {"r²SCAN+rVV10": 1.82, "HSE06": 2.54}}}}, "lowest_free_path_found": {"search": "PET-MAD relaxed 10 paths, towards 1 reversed state. The one that was kept, by its r²SCAN+rVV10 top, began as the route by the layered hexagonal structure, taken by single columns. It has 15 high summits in PET-MAD, of which r²SCAN+rVV10 refined 2.", "barrier_meV_per_formula_unit": {"r²SCAN+rVV10": 51.7, "r²SCAN": 48.9, "PBEsol": 48.9, "LDA": 52.0, "HSE06": 48.4}, "r²SCAN+rVV10": {"barrier_eV_per_cell": 2.48, "barrier_over_the_lowest_uniform_one": 0.18, "columns_at_the_top": {"under a fifth of the way": 4, "on their way": 1, "over four fifths of the way": 19}}, "top": {"r²SCAN+rVV10": {"a_A": 3.432, "c_A": 5.279, "c_over_a": 1.538, "mean_u": 0.5603, "least_and_most_buckling_of_a_column_A": [-0.73, 0.67], "volume_per_cation_site_A3": 26.92, "by_element": {"Ga": {"coordination": 3.9, "bond_A": 1.974, "bader_charge_e": 1.61}, "Y": {"coordination": 4.1, "bond_A": 2.248, "bader_charge_e": 1.99}, "N": {"coordination": 3.5, "bond_A": 2.024, "bader_charge_e": -1.74}}, "mean_stress_in_the_plane_GPa": 1.4}, "gap_eV": {"r²SCAN+rVV10": 1.91, "HSE06": 2.67}}}, "changes": {"from": "GaN with Y on 33.3% of the cation sites, as a (0001) film at 0% biaxial strain", "the barrier to uniform reversal by the layered hexagonal structure, in meV per formula unit": {"r²SCAN+rVV10": -38.6, "r²SCAN": -34.8, "PBEsol": -38.7, "LDA": -41.8, "HSE06": -35.9, "methods_agree_on_the_sign": "yes"}, "the barrier on the lowest free path found, in meV per formula unit": {"r²SCAN+rVV10": 1.2, "r²SCAN": 3.3, "PBEsol": 0.6, "LDA": -0.2, "HSE06": 5.5, "methods_agree_on_the_sign": "too close to tell"}, "the polarisation that reverses by the layered hexagonal structure, in μC/cm²": {"r²SCAN+rVV10": -5.4, "r²SCAN": -5.2, "PBEsol": -5.5, "LDA": -5.7, "methods_agree_on_the_sign": "yes"}}, "r²SCAN+rVV10_structure_at_the_top_by_the_layered_hexagonal_structure": {"cell_A": [[10.295, 0.0, 0.0], [0.0, 11.887, 0.0], [0.0, 0.0, 10.124]], "fractional_positions": {"Ga": "0.0025 0.0304 0.9703; 0.1609 0.2545 0.9657; 0.9990 0.1570 0.2544; 0.9906 0.0033 0.4749; 0.1560 0.2517 0.4799; 0.9873 0.1728 0.6921; 0.1495 0.4176 0.7092; 0.9980 0.6824 0.2136; 0.1584 0.9271 0.2349; 0.9827 0.5000 0.4699; 0.9914 0.6700 0.7225; 0.1587 0.9252 0.7144; 0.3312 0.1636 0.2257; 0.4974 0.3973 0.2397; 0.5116 0.2430 0.4857; 0.3354 0.4934 0.9721; 0.5054 0.7296 0.9598; 0.5093 0.9208 0.2266; 0.5137 0.7478 0.4871; 0.5119 0.9089 0.7193; 0.8367 0.2516 0.9821; 0.6702 0.1562 0.2318; 0.6767 0.9947 0.4832; 0.8254 0.2459 0.4661; 0.6790 0.1632 0.7276; 0.8368 0.4153 0.7130; 0.6599 0.4967 0.9817; 0.8393 0.9259 0.2212; 0.6728 0.4979 0.4716; 0.8283 0.7523 0.4793; 0.6850 0.6689 0.7178; 0.8432 0.9241 0.7208", "Y": "0.1565 0.4056 0.2258; 0.9948 0.4956 0.9617; 0.1652 0.7656 0.9712; 0.1517 0.7538 0.4710; 0.3373 0.9973 0.9790; 0.5047 0.2531 0.9846; 0.3449 0.0028 0.4701; 0.3233 0.1714 0.7233; 0.5167 0.4171 0.7225; 0.3399 0.6637 0.2217; 0.3339 0.4846 0.4753; 0.3343 0.6681 0.7221; 0.6708 0.9983 0.9654; 0.8252 0.4092 0.2301; 0.8289 0.7617 0.9631; 0.6715 0.6682 0.2317", "N": "0.9950 0.0021 0.2399; 0.1651 0.2223 0.2479; 0.9912 0.1662 0.4782; 0.1348 0.4127 0.4567; 0.0025 0.0111 0.7062; 0.1371 0.2618 0.6998; 0.9993 0.1874 0.9696; 0.1825 0.4100 0.9838; 0.9899 0.5272 0.2091; 0.1569 0.7635 0.2238; 0.9735 0.6561 0.4946; 0.1521 0.9344 0.4553; 0.9945 0.5013 0.7270; 0.1486 0.7646 0.7174; 0.9999 0.6706 0.9438; 0.1464 0.9432 0.9946; 0.3433 0.0011 0.2276; 0.4985 0.2369 0.2228; 0.3357 0.1896 0.4905; 0.5258 0.4009 0.4934; 0.3343 0.9817 0.7207; 0.5217 0.2349 0.7435; 0.3139 0.1760 0.9584; 0.4988 0.4308 0.9615; 0.3447 0.4790 0.2440; 0.5022 0.7695 0.2342; 0.3478 0.6732 0.4765; 0.5263 0.9070 0.4972; 0.3138 0.4845 0.7053; 0.5264 0.7460 0.7138; 0.3418 0.6527 0.9705; 0.5028 0.8837 0.9501; 0.6710 0.9951 0.2231; 0.8354 0.2274 0.2493; 0.6647 0.1555 0.4590; 0.8301 0.4115 0.4650; 0.6754 0.0027 0.7265; 0.8273 0.2536 0.6996; 0.6889 0.1718 0.0007; 0.8092 0.4071 0.9795; 0.6411 0.4869 0.2418; 0.8485 0.7702 0.2168; 0.6730 0.6636 0.4646; 0.8358 0.9140 0.4913; 0.6957 0.5136 0.7109; 0.8345 0.7600 0.7274; 0.6595 0.6515 0.9847; 0.8611 0.9395 0.9520"}}, "run_times": ["one route's r²SCAN+rVV10 relaxations and elastic bands in our DFT code, with starts and steps from PET-MAD (96 atoms): 1,347 s on 8 vCPUs (Intel Xeon).", "a search for paths with PET-MAD, and its r²SCAN+rVV10 saddles in our DFT code, 2 runs (96 atoms): 2,157 to 5,095 s each on 16 vCPUs (Intel Xeon).", "r²SCAN+rVV10 single points in our DFT code, with a search for lower electronic states and Bader charges (96 atoms): 1,746 s on 8 vCPUs (Intel Xeon).", "the phases, bands and saddle relaxed again in r²SCAN, in our DFT code, with steps from PET-MAD (96 atoms): 887 s on 8 vCPUs (Intel Xeon).", "r²SCAN single points in our DFT code, with a search for lower electronic states (96 atoms): 654 s on 8 vCPUs (Intel Xeon).", "the phases, bands and saddle relaxed again in PBEsol, in our DFT code, with steps from PET-MAD (96 atoms): 615 s on 8 vCPUs (Intel Xeon).", "PBEsol single points in our DFT code, with a search for lower electronic states (96 atoms): 55 s on 8 vCPUs (AMD EPYC).", "the phases, bands and saddle relaxed again in LDA, in our DFT code, with steps from PET-MAD (96 atoms): 656 s on 8 vCPUs (Intel Xeon).", "LDA single points in our DFT code, with a search for lower electronic states (96 atoms): 81 s on 8 vCPUs (Intel Xeon).", "HSE06 single points in our DFT code, with a search for lower electronic states (96 atoms): 1,914 s on 16 vCPUs (Intel Xeon).", "r²SCAN+rVV10 single points in our DFT code, with a search for lower electronic states and Berry phases (96 atoms): 501 s on 8 vCPUs (AMD EPYC).", "r²SCAN single points in our DFT code, with a search for lower electronic states and Berry phases (96 atoms): 824 s on 8 vCPUs (Intel Xeon).", "PBEsol single points in our DFT code, with a search for lower electronic states and Berry phases (96 atoms): 122 s on 8 vCPUs (AMD EPYC).", "LDA single points in our DFT code, with a search for lower electronic states and Berry phases (96 atoms): 407 s on 8 vCPUs (Intel Xeon)."]}